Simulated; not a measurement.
{"formula": "C8H10MnN12", "space_group": "P-1", "property": "lattice thermal conductivity", "of": {"temperature_K": 600}, "method": {"name": "the phonons' Boltzmann equation with three-phonon, four-phonon and isotope scattering but none by spins, and wave-like tunnelling between branches, on forces from r²SCAN+rVV10", "program": "The DFT code, phono3py 4.13 and FourPhonon 1.3, with our own scripts for the force constants", "known_error": "In our tests near 300 K, some in PBEsol, crystals that were too anharmonic for this method or had imaginary modes came out at 0.3 to 4 times the measured value."}, "notes": ["The forces are those of the ferromagnetic state that was calculated, at 0 K. Heat that the spins carry is left out, and so is their scattering of phonons. That scattering would lower the lattice's part, above all where the spins are disordered. In our test at 300 K, MnF₂, MnO and MnTe, and NiO and Fe₂O₃ with a U, came out at 0.7 to 1.4 times their measured conductivities, but Cr₂O₃ at 3.4 times.", "An element's sites are numbered in the order in which the structure lists them.", "Wavevectors q are in the reciprocal axes of the conventional cell.", "The remaining notes are on the crystal's structure and ground state.", "r²SCAN makes azides too stable beside N₂. So an azide can seem stable though the real one would release energy by giving off N₂.", "Without a U, the gap in r²SCAN+rVV10 of a compound with moments on an open d shell can be several times too narrow.", "r²SCAN+rVV10 can choose the wrong magnetic order, or give one to a crystal that really has none."], "caution": "Some of these results are doubtful; see the notes after them.", "structure": {"cell": {"a": 3.43, "b": 7.633, "c": 12.36, "alpha": 102.11, "beta": 97.06, "gamma": 97.99}, "sites": [["Mn", "1a", 0, 0, 0], ["C", "2i", 0.0245, 0.2989, 0.2138], ["C", "2i", 0.0487, 0.3871, 0.3281], ["C", "2i", 0.1853, 0.0431, 0.265], ["C", "2i", 0.2115, 0.1305, 0.376], ["N", "2i", 0.02, 0.4411, 0.6434], ["N", "2i", 0.0908, 0.1308, 0.1838], ["N", "2i", 0.1444, 0.3001, 0.4088], ["N", "2i", 0.4597, 0.8297, 0.0286], ["N", "2i", 0.4654, 0.3858, 0.8628], ["N", "2i", 0.4952, 0.7194, 0.0837], ["H", "2i", 0.0549, 0.6317, 0.8515], ["H", "2i", 0.07, 0.3938, 0.5632], ["H", "2i", 0.1601, 0.3931, 0.7053], ["H", "2i", 0.2396, 0.9051, 0.2404], ["H", "2i", 0.2883, 0.061, 0.4419]], "relaxed_in": "r²SCAN+rVV10", "starting_structure": "a measured one from the Crystallography Open Database"}, "values": {"conductivity_W_per_m_K": null}, "ground_state": {"method": "r²SCAN+rVV10", "program": "dft", "energy_above_hull_meV_per_atom": 242, "magnetic_order": "ferromagnetic", "kind_of_order_is_decided_in_this_method": false}, "notes_on_the_results": {"notes": ["The conductivity isn't settled, since the calculation gives its phonons a mean width of 39.1% of their frequencies, counting none as over 100%, which is too wide for the method, whose limit is 8%. That width may be the method's error, since the crystal has stiff bonds, with phonons up to 3538 cm⁻¹, and where such bonds swing, as in a molecular ion, this method can overstate four-phonon scattering. Without four-phonon scattering, whose calculated rates are unsure once they are so high, the mean width would be 3.9%. The fitted force constants give no imaginary phonon.", "Much of the heat would pass by tunnelling between modes, which this method overestimates in a crystal of weakly bound layers, chains or molecules. The solution itself came to 1.98 W/(m K), as a mean over directions. That and the figures below may be far off, and count as no values. In our tests, crystals that were too anharmonic mostly came out at 0.4 to 0.9 times their measured conductivities, but CuI at 4 times. The force constants were fitted to the forces in 142 randomly displaced supercells, with Born charges found by perturbation theory with PBEsol+U, on the crystal as relaxed in that, with a U of 3.9 eV on Mn.", "By direction, the solution came to 0.70 W/(m K) along a, 3.21 along b and 2.51 along c, and its principal values are 0.31, 1.85 and 3.77. The lowest lies 15° from the normal to b and c. The lowest isn't settled, since much of it is tunnelling between modes, which this method overestimates across weakly bound layers or chains. The middle principal value, 1.85, may be too high, since 91% of it is tunnelling between modes, which this method overestimates across weakly bound chains or molecules.", "The heat capacity is 2.73 MJ/(m³ K). In displacements as large as classical thermal motion's, the cubic forces are 20% of the harmonic ones. The strongest bonds set that figure, which says little of a loosely held atom. Over all the modes, most of which carry little heat, the phonons' widths are on average 39.1% of their frequencies, and would be 3.9% without four-phonon scattering. Four-phonon collisions make 74% of the scattering of those that carry the heat.", "Half of the heat is carried by phonons below 45 cm⁻¹, and nine tenths below 153, in a spectrum that reaches 3538 and whose widest gap runs from 2202 to 3126. Half is carried by free paths of over 1.5 nm, in modes that hold 0.63% of the heat capacity. Half is carried by phonons that are faster than 2.4 km/s, and half by those that live longer than 0.54 ps. These medians follow whichever modes still carry the heat, so more scattering can raise them.", "By frequency, in steps of 25 cm⁻¹ from zero, the shares of the heat are 7, 49, 18, 6, 6, 4, 3, 1, 2 and 1%, with 4% above 250. By branch, counted from the lowest at each wavevector, the first 6 carry 21, 26, 19, 10, 2 and 2%, and the other 87 together 21%.", "These are the 8 modes with the largest shares of the heat on this mesh of 165 wavevectors, each with its number of equivalent wavevectors, its frequency, speed and lifetime, and their joint share: branch 3 at q = (1/11, 0, 0), ×2, 40 cm⁻¹, 4.2 km/s, 1.2 ps, 5.0%; branch 3 at q = (0, 1/5, 0), ×2, 34 cm⁻¹, 4.8 km/s, 0.83 ps, 4.4%; branch 2 at q = (1/11, 1/5, 0), ×2, 33 cm⁻¹, 4.6 km/s, 0.81 ps, 3.2%; branch 2 at q = (1/11, 0, −1/3), ×2, 39 cm⁻¹, 3.5 km/s, 0.95 ps, 2.8%; branch 2 at q = (1/11, 0, 0), ×2, 18 cm⁻¹, 2.5 km/s, 1.8 ps, 2.6%; branch 1 at q = (2/11, 1/5, −1/3), ×2, 35 cm⁻¹, 4.1 km/s, 0.99 ps, 2.6%; branch 4 at q = (0, 0, 1/3), ×2, 50 cm⁻¹, 3.8 km/s, 0.61 ps, 2.2%; branch 2 at q = (2/11, 1/5, 0), ×2, 41 cm⁻¹, 4.1 km/s, 0.85 ps, 2.2%. The modes nearest Γ also stand for the longer waves that the mesh misses, so their shares, and those of the lowest frequencies, depend on the mesh. The four-phonon rates are sampled at random, so the lifetime and share of a mode that is scattered mostly that way can be far off.", "It would be 35% higher without four-phonon scattering, the same with one isotope of each element, and the same by relaxation times, which treat every collision as resisting the flow. Tunnelling between modes gives 94% of it, or 1.9 W/(m K), which is left out of the shares of the heat above. In grains of 100 nm, whose walls scatter every phonon, it is 1.98 W/(m K), or 100% as much. That includes 1.9 W/(m K) of tunnelling, which was calculated again with the walls' scattering added to the modes' widths. Of the heat in those grains, tunnelling aside, half is carried below 47 cm⁻¹ and nine tenths below 154, and the lowest three branches carry 65%. Tunnelling isn't calculated again for the mean values without four-phonon scattering and with one isotope of each element, but is held at 1.9 W/(m K).", "By the fitted force constants, the lowest optical mode at Γ is 41 cm⁻¹, with 53% of its kinetic energy on N (22% on N3 and 12% on N1), 22% on Mn and 20% on C (13% on C4); and the lowest mode of the waves that double the cell, at q = (0, 0, 1/2), is 13 cm⁻¹, with 51% of its kinetic energy on N (13% on N4 and 12% on N6), 27% on Mn and 20% on C. Under 40 cm⁻¹ the fit can be off by tens of cm⁻¹, and can hide a weak instability. A mode can be low because its atoms are heavy, so these shares needn't show which atom is held most loosely.", "At 600 K its phonons are strongly damped. Heat then also shifts their frequencies, which is left out, and can change the value by a third or more. The widths and the four-phonon share may be too high, and the conductivity too low, since the crystal has stiff bonds, with phonons up to 3538 cm⁻¹, and where such bonds swing, as in a molecular ion, this method can overstate four-phonon scattering. Hydrogen's zero-point motion is large, and its effect on the force constants is left out. In our test, r²SCAN gave LiH 1.5 times its measured conductivity, and NaH 3 times a pressed pellet's.", "In its harmonic spectrum, by frozen waves, a mode at Γ or on the zone's boundary is too soft, beside the calculation's noise, to be sure of its frequency or that it's real.", "The remaining notes are on the crystal's structure and ground state.", "The magnetic order is undecided, since the lowest states are too close to rank with confidence."]}, "run_times": {"this_property": ["Drawing of randomly displaced supercells: 6 s on 4 vCPUs (Intel Xeon).", "r²SCAN+rVV10 single point, 146 runs (spin-polarised): from 11 s (93 atoms, 2×2×2 k-mesh) to 75 s (124 atoms, 2×2×2 k-mesh) on 16 vCPUs, summing to 61 min.", "PBEsol+U single point (31 atoms, 36 k-points, spin-polarised): 6 s on 16 vCPUs (AMD EPYC).", "PBEsol+U relaxation, 3 runs (31 atoms, spin-polarised): from 13 s (32 k-points, 2 steps) to 28 s (36 k-points, 15 steps) on 16 vCPUs (AMD EPYC), summing to 64 s.", "PBEsol+U single point with band energies, 2 runs (31 atoms, 132 k-points, spin-polarised): 22 s (bands at 45 k-points) and 40 s (bands at 142 k-points) on 16 vCPUs (AMD EPYC).", "PBEsol+U DFPT permittivity and Born charges with their ground state (31 atoms, 48 k-points, further k-points of its own for the field's response, spin-polarised): 48 s on 16 vCPUs (AMD EPYC).", "phono3py and FourPhonon, phonon Boltzmann transport with three-phonon scattering and randomly sampled four-phonon processes, after a fit of force constants to given forces (31 atoms, 165 three-phonon q-points): 25 min on 32 vCPUs (AMD EPYC).", "Together these used 30 vCPU-hours."]}}